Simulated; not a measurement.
{"formula": "TiMnGaC", "space_group": "P-3m1", "property": "magnetic moments under pressure", "method": {"name": "r²SCAN, from cells of slightly less and more volume with the shape and atoms relaxed, at 0 K", "program": "dft", "known_error": "In our tests of r²SCAN on three strongly magnetic metals, the net moment's fall with pressure was within 12% of the measured one in two of them, but three times too small in YFe₂, and in 29 crystals whose d ln m/d ln V was 1 or more, another meta-GGA found no magnetic order in half, and typically differed by a factor of two in the rest."}, "notes": ["The remaining notes are on the crystal's structure and ground state.", "r²SCAN can give a metal moments that are too large, or that the real one lacks, and can choose the wrong order."], "caution": "The crystal's structure or ground state is in some doubt; see the notes after the results.", "values": {"log_moment_slope_with_log_volume": 0.91, "hydrostatic_bulk_modulus_GPa": 150}, "structure": {"cell": {"a": 3.002, "c": 12.85}, "sites": [["Ti", "2d", "1/3", "2/3", 0.0902], ["Mn", "2d", "1/3", "2/3", 0.4203], ["Ga", "2d", "1/3", "2/3", 0.7399], ["C", "1a", 0, 0, 0], ["C", "1b", 0, 0, 0.5]], "relaxed_in": "r²SCAN", "starting_structure": "a calculated one from the Open Quantum Materials Database"}, "ground_state": {"method": "r²SCAN", "program": "dft", "energy_above_hull_meV_per_atom": 105, "magnetic_order": "antiferromagnetic", "kind_of_order_is_decided_in_this_method": false}, "notes_on_the_results": {"notes": ["With 2% less and more volume (steps of 0.02 in ln V), and the shape and atoms relaxed, in the same magnetic order, the pressure changes by +3.15 and −2.84 GPa, which is a bulk modulus of 150 GPa. Each 1% of volume changes a by 0.33% and c by 0.34%.", "The integral of the spin density's size, which is 0.80 μB per atom, changes by −1.72% when squeezed and by +1.90% when stretched, so d ln m/d ln V is 0.91.", "The remaining notes are on the crystal's structure and ground state.", "The magnetic order is undecided, since the lowest states are too close to rank with confidence."]}, "run_times": {"this_property": ["r²SCAN relaxation in a fixed cell, 5 runs (16 atoms, 512 k-points, spin-polarised): from 9 s (2 steps) to 32 s (3 steps) on 16 vCPUs, summing to 77 s."]}}